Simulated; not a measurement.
{"formula": "ZrIrSi", "space_group": "P-62m", "property": "electric field gradients and quadrupole couplings", "method": {"name": "r²SCAN", "program": "dft", "known_error": "These runs use's own PAW data, which differ from the ground state's."}, "notes": ["The gradients are for atoms at rest. Vzz is the tensor's principal value of largest size. A coupling is the size of eQVzz/h, for the isotope's tabulated quadrupole moment Q (Stone, IAEA, INDC(NDS)-0833, 2021). A site's number counts its element's sites in the structure's order.", "Spin–orbit coupling is left out, which can move the gradients at and beside Ir. In our tests it moved some heavy elements' by next to nothing, and Bi's in Bi₂Se₃ by over half."], "caution": "Some of these results are doubtful; see the notes after them.", "values": {"sites": {"Zr": {"Vzz_1e21_V_per_m2": -1.59, "asymmetry": 0.21, "isotope": "91Zr", "quadrupole_coupling_size_MHz": 6.76, "highest_NQR_line_MHz": 2.01}, "Ir": {"Vzz_1e21_V_per_m2": -5.32, "asymmetry": 0.3, "Vzz_axis": "along c", "isotope": "191Ir", "quadrupole_coupling_size_MHz": 105, "highest_NQR_line_MHz": 53.3}, "Si1": {"Vzz_1e21_V_per_m2": -1.76, "asymmetry": 0.0}, "Si2": {"Vzz_1e21_V_per_m2": -1.06, "asymmetry": 0.0}}}, "structure": {"cell": {"a": 6.461, "c": 3.973}, "sites": [["Zr", "3f", 0.4256, 0, 0], ["Ir", "3g", 0.7529, 0, 0.5], ["Si", "1a", 0, 0, 0], ["Si", "2d", "1/3", "2/3", 0.5]], "relaxed_in": "r²SCAN", "starting_structure": "a calculated one from the Alexandria database"}, "ground_state": {"method": "r²SCAN", "program": "dft", "energy_above_hull_meV_per_atom": 36, "magnetic_order": "none"}, "notes_on_the_results": {"notes": ["By Löwdin's projections in the DFT code, Ir's d orbitals hold 8.00 electrons, and dxy + dx²−y² − (dxz + dyz)/2 − dz² is −0.21, with z along the axis of Vzz. These counts move charge from anions to cations, so they compare only between sites with like neighbours, and to about 0.03 electron. A positive imbalance makes Vzz more positive, but uneven p orbitals, which aren't counted, often outweigh it.", "The gradient at Ir is less sure than the known error says.", "At Zr, Si1 and Si2, a coarser mesh of k-points may change the gradient by up to a quarter, or by 0.04 × 10²¹ V/m² where it is small.", "The remaining notes are on the crystal's structure and ground state.", "The crystal lies 36 meV per atom above another structure of this formula, one from the Materials Project in space group Pnma."]}, "run_times": {"this_property": ["r²SCAN single point with electric field gradients (9 atoms, 3,549 k-points): 76 s on 4 vCPUs (Intel Xeon).", "r²SCAN single point with electric field gradients on a coarser k-mesh as a check (9 atoms, 1,600 k-points): 38 s on 4 vCPUs (Intel Xeon).", "r²SCAN single point (9 atoms, 832 k-points): 35 s on 4 vCPUs (Intel Xeon).", "Together these used 9.9 vCPU-minutes."]}}